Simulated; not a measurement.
{"formula": "BiIrS", "space_group": "Pca2_1", "property": "Bader charges", "method": {"name": "r²SCAN, with Bader's analysis of the density", "program": "our DFT code", "known_error": "In our tests on over 100 crystals, our DFT code's and VASP's mean charges of an element differed by 0.01 e in the median, and by about 0.3 e at most, in perchlorates, where our DFT code's match a calculation with all the electrons."}, "notes": ["A Bader charge is not an oxidation state: in a salt it's usually smaller, and in an alloy it also counts how the atoms share the space.", "Our own script averages the atoms' charges, and gives any maximum of the density on a bond between two like atoms of a non-metal or metalloid to those atoms.", "The values leave out spin–orbit coupling."], "caution": "The crystal's structure or ground state is in some doubt; see the notes after the results.", "structure": {"cell": {"a": 6.198, "b": 6.178, "c": 6.202}, "sites": [["Bi", "4a", 0.1243, 0.1339, 0], ["Ir", "4a", 0.0189, 0.7222, 0.1188], ["S", "4a", 0.1194, 0.6218, 0.7451]], "relaxed_in": "r²SCAN", "starting_structure": "a calculated one from the Alexandria database"}, "values": {"mean_charges_e": {"Bi": 0.69, "Ir": -0.14, "S": -0.55}, "mean_basin_volumes_Å3": {"Bi": 21.7, "Ir": 19.3, "S": 18.3}}, "ground_state": {"method": "r²SCAN", "program": "our DFT code", "energy_above_hull_meV_per_atom": 18, "magnetic_order": "none"}, "notes_on_the_results": {"notes": ["The remaining notes are on the crystal's structure and ground state.", "The crystal lies 18 meV per atom above another structure of this formula, one from the Materials Project in space group P2_13.", "Spin–orbit coupling narrows the gap in r²SCAN little, if at all. In our tests on such compounds of Pb, Bi or Po, that gap was typically 20 to 30% narrower than HSE06's, which may itself be too wide."]}, "run_times": {"this_property": ["Our DFT code, r²SCAN single point with Bader charges (12 atoms, 150 k-points): 35 s on 4 vCPUs (AMD EPYC)."]}}